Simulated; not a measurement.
{"material": "amorphous Y₀.₆Mg₀.₄O₀.₇₉N₀.₃₄ on 4H-SiC", "family": "amorphous insulators on GaN and silicon carbide", "design": {"channel": "4H-SiC", "host": "Y", "guest": "Mg", "share": 0.4, "nitrogen": 0.3}, "what": "one periodic stack of amorphous Y₀.₆Mg₀.₄O₀.₇₉N₀.₃₄ and 4H-SiC(0001), with two interfaces", "formula": "Mg20Y30C120H24N20O47Si120", "method": "Quenched from the melt with the learned potential PET-MAD, and partly relaxed in r²SCAN with the channel's inner planes held. The barriers use this stack's line-up, HSE06 edges for the channel, and dielectric-dependent PBE0 edges for the vibrating glass. The channel is two mirrored halves, whose backs are capped with hydrogen and face each other across a gap.", "check_against_measurements": {"summary": "Barriers for holes were compared with 18 photoemission values from three groups, mostly of simple oxides on GaN. A change of insulator within one group's values was 0.63 eV off, against 1.03 eV for predicting no change, but among the metal oxides alone it was hardly better than predicting no change. Barriers for electrons failed the same check (1.6 eV off, no better than no change), and oxynitrides, the interface's own dipole and the other properties are unchecked.", "properties": {"barrier for holes": {"bar": "missed, with an error in a change of 0.63 eV, where 0.5 was allowed and predicting no change gives 1.03", "least_change_taken_as_resolved": "0.65 eV"}}, "failed": {"barrier for electrons": "an error in a change of 1.63 eV, against a bar of 0.50 and 1.60 for predicting no change"}}, "known_limit": "Against 12 measured cases on GaN and SiC, ten of this method's conduction edges were within about 0.8 eV, as often high as low. MgO's was about 3 eV too low, and that of an oxide of Al and Ti 1.5 eV too high. So a change in the barrier for electrons between insulators was no better than predicting none.", "caveats": ["By our own rule, a cell is partly crystallised if its cations' strongest Bragg peak is over half a perfect crystal's. Glassy ones have 0.15 to 0.4 of it, and some lie between.", "The hybrid's gaps of these glasses can miss those of real films by about 2 eV either way. Silica's is 9.9 eV against a measured 8.9 (Afanas'ev and Stesmans, 2000), and MgO's barriers on GaN are 2.3 eV for holes and 0.1 for electrons, against a measured 1.2 and 2.8 (Supardan and colleagues, 2019)."], "quench_ps": 13.8, "partly_crystallised": false, "strongest_bragg_peak_of_the_cations": 0.332, "barriers_ev": {"electrons": -0.705, "holes": 1.153}, "r2scan_gap_at_one_k_point_ev": 1.535, "largest_force_left_ev_angstrom": 0.102, "structure_from_learned_potential": {"lattice_angstrom": [[9.228, 5.328, 0.0], [-9.228, 5.328, 0.0], [0.0, 0.0, 46.911]], "sites_fractional": [["Si", 0.9978, 0.4995, 0.5857], ["Si", 0.1652, 0.8349, 0.5844], ["Si", 0.9982, 0.9989, 0.5839], ["Si", 0.161, 0.3296, 0.5831], ["Si", 0.3305, 0.6668, 0.5843], ["Si", 0.3336, 0.1695, 0.5839], ["Si", 0.4963, 0.5023, 0.5828], ["Si", 0.6658, 0.8324, 0.585], ["Si", 0.4961, 0.9971, 0.585], ["Si", 0.6643, 0.3337, 0.5842], ["Si", 0.8269, 0.6639, 0.5841], ["Si", 0.8284, 0.1662, 0.5854], ["C", 0.1652, 0.6681, 0.5714], ["C", 0.3321, 0.001, 0.5712], ["C", 0.1654, 0.1651, 0.5705], ["C", 0.3289, 0.4993, 0.5705], ["C", 0.4989, 0.8326, 0.5714], ["C", 0.4986, 0.3357, 0.5706], ["C", 0.6633, 0.6667, 0.5704], ["C", 0.8313, 0.9998, 0.5713], ["C", 0.6619, 0.1653, 0.5713], ["C", 0.831, 0.4992, 0.5711], ["C", 0.9967, 0.831, 0.571], ["C", 0.9958, 0.3319, 0.5708], ["Si", 0.1663, 0.6669, 0.5309], ["Si", 0.3332, 0.0, 0.5307], ["Si", 0.1663, 0.1662, 0.5303], ["Si", 0.3324, 0.5001, 0.5303], ["Si", 0.5, 0.8335, 0.5308], ["Si", 0.4999, 0.3337, 0.5303], ["Si", 0.6663, 0.6669, 0.5303], ["Si", 0.8329, 0.0001, 0.5309], ["Si", 0.666, 0.1664, 0.5309], ["Si", 0.8331, 0.4997, 0.5308], ["Si", 0.9994, 0.8326, 0.5306], ["Si", 0.9989, 0.333, 0.5308], ["C", 0.1667, 0.5, 0.5172], ["C", 0.3333, 0.8333, 0.5172], ["C", 0.1667, 1.0, 0.5172], ["C", 0.3333, 0.3333, 0.5172], ["C", 0.5, 0.6667, 0.5172], ["C", 0.5, 0.1667, 0.5172], ["C", 0.6667, 0.5, 0.5172], ["C", 0.8333, 0.8333, 0.5172], ["C", 0.6667, 1.0, 0.5172], ["C", 0.8333, 0.3333, 0.5172], ["C", 0.0, 0.6667, 0.5172], ["C", 0.0, 0.1667, 0.5172], ["Si", 0.1667, 0.5, 0.4768], ["Si", 0.3333, 0.8333, 0.4768], ["Si", 0.1667, 1.0, 0.4768], ["Si", 0.3333, 0.3333, 0.4768], ["Si", 0.5, 0.6667, 0.4768], ["Si", 0.5, 0.1667, 0.4768], ["Si", 0.6667, 0.5, 0.4768], ["Si", 0.8333, 0.8333, 0.4768], ["Si", 0.6667, 1.0, 0.4768], ["Si", 0.8333, 0.3333, 0.4768], ["Si", 0.0, 0.6667, 0.4768], ["Si", 0.0, 0.1667, 0.4768], ["C", 0.1667, 0.6667, 0.4634], ["C", 0.3333, 0.0, 0.4634], ["C", 0.1667, 0.1667, 0.4634], ["C", 0.3333, 0.5, 0.4634], ["C", 0.5, 0.8333, 0.4634], ["C", 0.5, 0.3333, 0.4634], ["C", 0.6667, 0.6667, 0.4634], ["C", 0.8333, 0.0, 0.4634], ["C", 0.6667, 0.1667, 0.4634], ["C", 0.8333, 0.5, 0.4634], ["C", 0.0, 0.8333, 0.4634], ["C", 0.0, 0.3333, 0.4634], ["Si", 0.1667, 0.6667, 0.4231], ["Si", 0.3333, 0.0, 0.4231], ["Si", 0.1667, 0.1667, 0.4231], ["Si", 0.3333, 0.5, 0.4231], ["Si", 0.5, 0.8333, 0.4231], ["Si", 0.5, 0.3333, 0.4231], ["Si", 0.6667, 0.6667, 0.4231], ["Si", 0.8333, 0.0, 0.4231], ["Si", 0.6667, 0.1667, 0.4231], ["Si", 0.8333, 0.5, 0.4231], ["Si", 0.0, 0.8333, 0.4231], ["Si", 0.0, 0.3333, 0.4231], ["C", 1.0, 0.5, 0.4099], ["C", 0.1667, 0.8333, 0.4099], ["C", 0.0, 0.0, 0.4099], ["C", 0.1667, 0.3333, 0.4099], ["C", 0.3333, 0.6667, 0.4099], ["C", 0.3333, 0.1667, 0.4099], ["C", 0.5, 0.5, 0.4099], ["C", 0.6667, 0.8333, 0.4099], ["C", 0.5, 1.0, 0.4099], ["C", 0.6667, 0.3333, 0.4099], ["C", 0.8333, 0.6667, 0.4099], ["C", 0.8333, 0.1667, 0.4099], ["Si", 1.0, 0.5, 0.3695], ["Si", 0.1667, 0.8333, 0.3695], ["Si", 0.0, 0.0, 0.3695], ["Si", 0.1667, 0.3333, 0.3695], ["Si", 0.3333, 0.6667, 0.3695], ["Si", 0.3333, 0.1667, 0.3695], ["Si", 0.5, 0.5, 0.3695], ["Si", 0.6667, 0.8333, 0.3695], ["Si", 0.5, 1.0, 0.3695], ["Si", 0.6667, 0.3333, 0.3695], ["Si", 0.8333, 0.6667, 0.3695], ["Si", 0.8333, 0.1667, 0.3695], ["C", 0.1667, 0.6667, 0.356], ["C", 0.3333, 0.0, 0.356], ["C", 0.1667, 0.1667, 0.356], ["C", 0.3333, 0.5, 0.356], ["C", 0.5, 0.8333, 0.356], ["C", 0.5, 0.3333, 0.356], ["C", 0.6667, 0.6667, 0.356], ["C", 0.8333, 0.0, 0.356], ["C", 0.6667, 0.1667, 0.356], ["C", 0.8333, 0.5, 0.356], ["C", 0.0, 0.8333, 0.356], ["C", 0.0, 0.3333, 0.356], ["H", 0.1667, 0.6667, 0.3332], ["H", 0.3333, 0.0, 0.3332], ["H", 0.1667, 0.1667, 0.3332], ["H", 0.3333, 0.5, 0.3332], ["H", 0.5, 0.8333, 0.3332], ["H", 0.5, 0.3333, 0.3332], ["H", 0.6667, 0.6667, 0.3332], ["H", 0.8333, 0.0, 0.3332], ["H", 0.6667, 0.1667, 0.3332], ["H", 0.8333, 0.5, 0.3332], ["H", 0.0, 0.8333, 0.3332], ["H", 0.0, 0.3333, 0.3332], ["Si", 0.9991, 0.5037, 0.9993], ["Si", 0.1692, 0.8332, 0.0012], ["Si", 0.011, 0.0047, 0.9985], ["Si", 0.1659, 0.3436, 0.9989], ["Si", 0.3373, 0.6706, 0.9995], ["Si", 0.3365, 0.1708, 0.0044], ["Si", 0.4925, 0.4981, 1.0], ["Si", 0.6658, 0.8319, 0.0004], ["Si", 0.5027, 0.0028, 0.9994], ["Si", 0.6677, 0.3399, 0.9979], ["Si", 0.8312, 0.6691, 0.9983], ["Si", 0.8294, 0.1672, 0.9969], ["C", 0.1688, 0.6676, 0.0135], ["C", 0.3353, 0.0012, 0.0135], ["C", 0.1698, 0.1742, 0.0134], ["C", 0.3324, 0.5045, 0.0141], ["C", 0.5015, 0.8374, 0.0137], ["C", 0.5023, 0.3371, 0.0142], ["C", 0.6632, 0.6647, 0.0134], ["C", 0.8374, 0.0021, 0.0116], ["C", 0.6661, 0.1698, 0.0123], ["C", 0.8337, 0.5037, 0.0129], ["C", 0.0027, 0.835, 0.0132], ["C", 0.9951, 0.334, 0.0127], ["Si", 0.1666, 0.666, 0.0536], ["Si", 0.3339, 0.0002, 0.0542], ["Si", 0.1669, 0.1682, 0.0538], ["Si", 0.3332, 0.5011, 0.0537], ["Si", 0.5004, 0.834, 0.0536], ["Si", 0.5009, 0.3344, 0.0541], ["Si", 0.6661, 0.6661, 0.0533], ["Si", 0.8345, 0.0008, 0.0526], ["Si", 0.6673, 0.1675, 0.0528], ["Si", 0.8333, 0.5004, 0.053], ["Si", 0.9998, 0.8331, 0.0533], ["Si", 0.9985, 0.3331, 0.0529], ["C", 0.1667, 0.5, 0.067], ["C", 0.3333, 0.8333, 0.067], ["C", 0.1667, 1.0, 0.067], ["C", 0.3333, 0.3333, 0.067], ["C", 0.5, 0.6667, 0.067], ["C", 0.5, 0.1667, 0.067], ["C", 0.6667, 0.5, 0.067], ["C", 0.8333, 0.8333, 0.067], ["C", 0.6667, 1.0, 0.067], ["C", 0.8333, 0.3333, 0.067], ["C", 0.0, 0.6667, 0.067], ["C", 0.0, 0.1667, 0.067], ["Si", 0.1667, 0.5, 0.1073], ["Si", 0.3333, 0.8333, 0.1073], ["Si", 0.1667, 1.0, 0.1073], ["Si", 0.3333, 0.3333, 0.1073], ["Si", 0.5, 0.6667, 0.1073], ["Si", 0.5, 0.1667, 0.1073], ["Si", 0.6667, 0.5, 0.1073], ["Si", 0.8333, 0.8333, 0.1073], ["Si", 0.6667, 1.0, 0.1073], ["Si", 0.8333, 0.3333, 0.1073], ["Si", 0.0, 0.6667, 0.1073], ["Si", 0.0, 0.1667, 0.1073], ["C", 0.1667, 0.6667, 0.1208], ["C", 0.3333, 0.0, 0.1208], ["C", 0.1667, 0.1667, 0.1208], ["C", 0.3333, 0.5, 0.1208], ["C", 0.5, 0.8333, 0.1208], ["C", 0.5, 0.3333, 0.1208], ["C", 0.6667, 0.6667, 0.1208], ["C", 0.8333, 0.0, 0.1208], ["C", 0.6667, 0.1667, 0.1208], ["C", 0.8333, 0.5, 0.1208], ["C", 0.0, 0.8333, 0.1208], ["C", 0.0, 0.3333, 0.1208], ["Si", 0.1667, 0.6667, 0.161], ["Si", 0.3333, 0.0, 0.161], ["Si", 0.1667, 0.1667, 0.161], ["Si", 0.3333, 0.5, 0.161], ["Si", 0.5, 0.8333, 0.161], ["Si", 0.5, 0.3333, 0.161], ["Si", 0.6667, 0.6667, 0.161], ["Si", 0.8333, 0.0, 0.161], ["Si", 0.6667, 0.1667, 0.161], ["Si", 0.8333, 0.5, 0.161], ["Si", 0.0, 0.8333, 0.161], ["Si", 0.0, 0.3333, 0.161], ["C", 1.0, 0.5, 0.1743], ["C", 0.1667, 0.8333, 0.1743], ["C", 0.0, 0.0, 0.1743], ["C", 0.1667, 0.3333, 0.1743], ["C", 0.3333, 0.6667, 0.1743], ["C", 0.3333, 0.1667, 0.1743], ["C", 0.5, 0.5, 0.1743], ["C", 0.6667, 0.8333, 0.1743], ["C", 0.5, 1.0, 0.1743], ["C", 0.6667, 0.3333, 0.1743], ["C", 0.8333, 0.6667, 0.1743], ["C", 0.8333, 0.1667, 0.1743], ["Si", 1.0, 0.5, 0.2147], ["Si", 0.1667, 0.8333, 0.2147], ["Si", 0.0, 0.0, 0.2147], ["Si", 0.1667, 0.3333, 0.2147], ["Si", 0.3333, 0.6667, 0.2147], ["Si", 0.3333, 0.1667, 0.2147], ["Si", 0.5, 0.5, 0.2147], ["Si", 0.6667, 0.8333, 0.2147], ["Si", 0.5, 1.0, 0.2147], ["Si", 0.6667, 0.3333, 0.2147], ["Si", 0.8333, 0.6667, 0.2147], ["Si", 0.8333, 0.1667, 0.2147], ["C", 0.1667, 0.6667, 0.2281], ["C", 0.3333, 0.0, 0.2281], ["C", 0.1667, 0.1667, 0.2281], ["C", 0.3333, 0.5, 0.2281], ["C", 0.5, 0.8333, 0.2281], ["C", 0.5, 0.3333, 0.2281], ["C", 0.6667, 0.6667, 0.2281], ["C", 0.8333, 0.0, 0.2281], ["C", 0.6667, 0.1667, 0.2281], ["C", 0.8333, 0.5, 0.2281], ["C", 0.0, 0.8333, 0.2281], ["C", 0.0, 0.3333, 0.2281], ["H", 0.1667, 0.6667, 0.2509], ["H", 0.3333, 0.0, 0.2509], ["H", 0.1667, 0.1667, 0.2509], ["H", 0.3333, 0.5, 0.2509], ["H", 0.5, 0.8333, 0.2509], ["H", 0.5, 0.3333, 0.2509], ["H", 0.6667, 0.6667, 0.2509], ["H", 0.8333, 0.0, 0.2509], ["H", 0.6667, 0.1667, 0.2509], ["H", 0.8333, 0.5, 0.2509], ["H", 0.0, 0.8333, 0.2509], ["H", 0.0, 0.3333, 0.2509], ["Mg", 0.3841, 0.1555, 0.8276], ["Y", 0.7378, 0.4852, 0.7035], ["O", 0.655, 0.8278, 0.9659], ["Y", 0.7632, 0.8469, 0.7017], ["N", 0.9975, 0.2821, 0.7291], ["N", 0.2987, 0.2577, 0.8558], ["N", 0.9523, 0.5842, 0.8485], ["N", 0.4312, 0.8648, 0.7797], ["Y", 0.9976, 0.3342, 0.6459], ["Y", 0.888, 0.5677, 0.8936], ["O", 0.8825, 0.0683, 0.6772], ["O", 0.8258, 0.3396, 0.68], ["O", 0.5476, 0.7229, 0.6735], ["O", 0.5631, 0.4546, 0.6726], ["O", 0.6111, 0.3296, 0.7387], ["Y", 0.401, 0.8172, 0.6555], ["Mg", 0.3031, 0.9627, 0.7765], ["N", 0.8187, 0.16, 0.6217], ["O", 0.7282, 0.6359, 0.8945], ["N", 0.7523, 0.5329, 0.785], ["Mg", 0.4749, 0.273, 0.8835], ["O", 0.3885, 0.531, 0.788], ["O", 0.7001, 0.9855, 0.7282], ["Y", 0.1852, 0.6698, 0.9347], ["Y", 0.6464, 0.5293, 0.9393], ["O", 0.8629, 0.7135, 0.6804], ["O", 0.8126, 0.6601, 0.619], ["O", 0.3748, 0.8447, 0.9122], ["O", 0.0439, 0.1768, 0.9123], ["N", 0.3587, 0.1352, 0.9153], ["Y", 0.024, 0.0133, 0.8141], ["O", 0.8097, 0.2697, 0.7873], ["Y", 0.1791, 0.9844, 0.882], ["O", 0.3392, 0.1782, 0.6192], ["Y", 0.4587, 0.8821, 0.7302], ["Mg", 0.5139, 0.8321, 0.9402], ["O", 0.0734, 0.7883, 0.9113], ["N", 0.1677, 0.3563, 0.9635], ["O", 0.6559, 0.6335, 0.7296], ["N", 0.3152, 0.6274, 0.7295], ["O", 0.2124, 0.4258, 0.6749], ["Mg", 0.3027, 0.6542, 0.7729], ["O", 0.2769, 0.6372, 0.8479], ["O", 0.1826, 0.8348, 0.9658], ["N", 0.8111, 0.1582, 0.96], ["O", 0.5354, 0.0057, 0.6819], ["Y", 0.6484, 0.166, 0.6475], ["N", 0.658, 0.351, 0.9623], ["Mg", 0.6541, 0.656, 0.6436], ["Y", 0.4232, 0.5239, 0.7019], ["Y", 0.8512, 0.1046, 0.7651], ["O", 0.6034, 0.2819, 0.8302], ["O", 0.163, 0.3288, 0.618], ["O", 0.4907, 0.5053, 0.6187], ["Y", 0.2292, 0.2136, 0.9432], ["Y", 0.8757, 0.7631, 0.7652], ["O", 0.1662, 0.8483, 0.6199], ["O", 0.0588, 0.5035, 0.9039], ["Mg", 0.0745, 0.1983, 0.8708], ["Y", 0.5875, 0.825, 0.8096], ["Y", 0.3651, 0.4872, 0.8356], ["Y", 0.8424, 0.9847, 0.9411], ["O", 0.3485, 0.6862, 0.9647], ["Y", 0.1013, 0.5212, 0.7089], ["Y", 0.1081, 0.1753, 0.7021], ["O", 0.1674, 0.0314, 0.6784], ["N", 0.5943, 0.6479, 0.8384], ["N", 0.2874, 0.9431, 0.8465], ["N", 0.0428, 0.0141, 0.9626], ["O", 0.6738, 0.8268, 0.6201], ["O", 0.01, 0.5164, 0.9644], ["O", 0.0034, 0.9998, 0.6189], ["O", 0.9667, 0.9339, 0.7279], ["Mg", 0.4052, 0.856, 0.8686], ["O", 0.4879, 0.9866, 0.6203], ["Mg", 0.0121, 0.8242, 0.9482], ["Y", 0.7285, 0.531, 0.8318], ["O", 0.4686, 0.4784, 0.9656], ["Mg", 0.8397, 0.9972, 0.6368], ["Mg", 0.0835, 0.5014, 0.8639], ["O", 0.4097, 0.1773, 0.7834], ["Y", 0.1026, 0.851, 0.7068], ["N", 0.8274, 0.6808, 0.9626], ["Mg", 0.9921, 0.3413, 0.8099], ["Mg", 0.8051, 0.1681, 0.704], ["Y", 0.9915, 0.6727, 0.6445], ["Mg", 0.4001, 0.1844, 0.7371], ["O", 0.3038, 0.9705, 0.7336], ["N", 0.9988, 0.5028, 0.6216], ["O", 0.9715, 0.9817, 0.861], ["Y", 0.1904, 0.3626, 0.7611], ["O", 0.6141, 0.9544, 0.8499], ["Y", 0.9982, 0.3337, 0.9373], ["N", 0.8088, 0.8982, 0.7907], ["Y", 0.729, 0.8193, 0.8728], ["Y", 0.6309, 0.1899, 0.9341], ["Y", 0.7268, 0.2047, 0.8554], ["Mg", 0.1751, 0.0245, 0.638], ["Mg", 0.6265, 0.2676, 0.7867], ["O", 0.9751, 0.2971, 0.8515], ["O", 0.1001, 0.533, 0.7881], ["Mg", 0.317, 0.4917, 0.6365], ["O", 0.6477, 0.3278, 0.6192], ["N", 0.0549, 0.2069, 0.7931], ["Y", 0.1465, 0.7329, 0.8223], ["N", 0.3183, 0.3162, 0.7295], ["O", 0.0896, 0.8639, 0.7899], ["O", 0.3351, 0.6641, 0.6195], ["O", 0.6691, 0.8932, 0.9096], ["O", 0.1728, 0.721, 0.6782], ["Mg", 0.9067, 0.4793, 0.7682], ["Y", 0.5421, 0.4729, 0.7636], ["Mg", 0.3313, 0.9728, 0.9396], ["O", 0.4919, 0.9959, 0.9639], ["O", 0.9591, 0.603, 0.7308], ["N", 0.6925, 0.3173, 0.8917], ["Mg", 0.496, 0.3463, 0.6373]]}, "structure_after_r2scan": {"lattice_angstrom": [[9.228, 5.328, 0.0], [-9.228, 5.328, 0.0], [0.0, 0.0, 46.911]], "sites_fractional": [["Si", 0.9991, 0.498, 0.5857], ["Si", 0.1666, 0.8336, 0.584], ["Si", 0.0004, 0.9981, 0.5837], ["Si", 0.1631, 0.3287, 0.5828], ["Si", 0.3322, 0.6657, 0.5843], ["Si", 0.3341, 0.1678, 0.5837], ["Si", 0.4978, 0.5, 0.5826], ["Si", 0.666, 0.8321, 0.5847], ["Si", 0.4971, 0.9966, 0.5851], ["Si", 0.6658, 0.3333, 0.5837], ["Si", 0.8307, 0.6646, 0.5841], ["Si", 0.8305, 0.1651, 0.5855], ["C", 0.1665, 0.6666, 0.5714], ["C", 0.3334, 0.0001, 0.5711], ["C", 0.1665, 0.1643, 0.5703], ["C", 0.331, 0.4987, 0.5705], ["C", 0.4995, 0.8322, 0.5714], ["C", 0.4994, 0.3341, 0.5704], ["C", 0.665, 0.666, 0.5708], ["C", 0.8325, 0.9987, 0.5713], ["C", 0.6637, 0.1646, 0.5715], ["C", 0.8327, 0.4992, 0.5711], ["C", 0.9985, 0.8308, 0.5707], ["C", 0.9974, 0.331, 0.5708], ["Si", 0.1664, 0.6665, 0.5309], ["Si", 0.3335, 1.0, 0.5307], ["Si", 0.1665, 0.1659, 0.5303], ["Si", 0.3327, 0.4999, 0.5303], ["Si", 0.5, 0.8334, 0.5308], ["Si", 0.4998, 0.3334, 0.5302], ["Si", 0.6666, 0.6667, 0.5304], ["Si", 0.8332, 0.9999, 0.5309], ["Si", 0.6662, 0.1661, 0.5309], ["Si", 0.8335, 0.4998, 0.5308], ["Si", 0.9996, 0.8326, 0.5306], ["Si", 0.999, 0.3328, 0.5307], ["C", 0.1667, 0.5, 0.5172], ["C", 0.3333, 0.8333, 0.5172], ["C", 0.1667, 1.0, 0.5172], ["C", 0.3333, 0.3333, 0.5172], ["C", 0.5, 0.6667, 0.5172], ["C", 0.5, 0.1667, 0.5172], ["C", 0.6667, 0.5, 0.5172], ["C", 0.8333, 0.8333, 0.5172], ["C", 0.6667, 1.0, 0.5172], ["C", 0.8333, 0.3333, 0.5172], ["C", 0.0, 0.6667, 0.5172], ["C", 0.0, 0.1667, 0.5172], ["Si", 0.1667, 0.5, 0.4768], ["Si", 0.3333, 0.8333, 0.4768], ["Si", 0.1667, 1.0, 0.4768], ["Si", 0.3333, 0.3333, 0.4768], ["Si", 0.5, 0.6667, 0.4768], ["Si", 0.5, 0.1667, 0.4768], ["Si", 0.6667, 0.5, 0.4768], ["Si", 0.8333, 0.8333, 0.4768], ["Si", 0.6667, 1.0, 0.4768], ["Si", 0.8333, 0.3333, 0.4768], ["Si", 0.0, 0.6667, 0.4768], ["Si", 0.0, 0.1667, 0.4768], ["C", 0.1667, 0.6667, 0.4634], ["C", 0.3333, 0.0, 0.4634], ["C", 0.1667, 0.1667, 0.4634], ["C", 0.3333, 0.5, 0.4634], ["C", 0.5, 0.8333, 0.4634], ["C", 0.5, 0.3333, 0.4634], ["C", 0.6667, 0.6667, 0.4634], ["C", 0.8333, 0.0, 0.4634], ["C", 0.6667, 0.1667, 0.4634], ["C", 0.8333, 0.5, 0.4634], ["C", 0.0, 0.8333, 0.4634], ["C", 0.0, 0.3333, 0.4634], ["Si", 0.1667, 0.6667, 0.4231], ["Si", 0.3333, 0.0, 0.4231], ["Si", 0.1667, 0.1667, 0.4231], ["Si", 0.3333, 0.5, 0.4231], ["Si", 0.5, 0.8333, 0.4231], ["Si", 0.5, 0.3333, 0.4231], ["Si", 0.6667, 0.6667, 0.4231], ["Si", 0.8333, 0.0, 0.4231], ["Si", 0.6667, 0.1667, 0.4231], ["Si", 0.8333, 0.5, 0.4231], ["Si", 0.0, 0.8333, 0.4231], ["Si", 0.0, 0.3333, 0.4231], ["C", 1.0, 0.5, 0.4099], ["C", 0.1667, 0.8333, 0.4099], ["C", 0.0, 0.0, 0.4099], ["C", 0.1667, 0.3333, 0.4099], ["C", 0.3333, 0.6667, 0.4099], ["C", 0.3333, 0.1667, 0.4099], ["C", 0.5, 0.5, 0.4099], ["C", 0.6667, 0.8333, 0.4099], ["C", 0.5, 1.0, 0.4099], ["C", 0.6667, 0.3333, 0.4099], ["C", 0.8333, 0.6667, 0.4099], ["C", 0.8333, 0.1667, 0.4099], ["Si", 1.0, 0.5, 0.3695], ["Si", 0.1667, 0.8333, 0.3695], ["Si", 0.0, 0.0, 0.3695], ["Si", 0.1667, 0.3333, 0.3695], ["Si", 0.3333, 0.6667, 0.3695], ["Si", 0.3333, 0.1667, 0.3695], ["Si", 0.5, 0.5, 0.3695], ["Si", 0.6667, 0.8333, 0.3695], ["Si", 0.5, 1.0, 0.3695], ["Si", 0.6667, 0.3333, 0.3695], ["Si", 0.8333, 0.6667, 0.3695], ["Si", 0.8333, 0.1667, 0.3695], ["C", 0.1667, 0.6667, 0.356], ["C", 0.3333, 0.0, 0.356], ["C", 0.1667, 0.1667, 0.356], ["C", 0.3333, 0.5, 0.356], ["C", 0.5, 0.8333, 0.356], ["C", 0.5, 0.3333, 0.356], ["C", 0.6667, 0.6667, 0.356], ["C", 0.8333, 0.0, 0.356], ["C", 0.6667, 0.1667, 0.356], ["C", 0.8333, 0.5, 0.356], ["C", 0.0, 0.8333, 0.356], ["C", 0.0, 0.3333, 0.356], ["H", 0.1667, 0.6667, 0.3332], ["H", 0.3333, 0.0, 0.3332], ["H", 0.1667, 0.1667, 0.3332], ["H", 0.3333, 0.5, 0.3332], ["H", 0.5, 0.8333, 0.3332], ["H", 0.5, 0.3333, 0.3332], ["H", 0.6667, 0.6667, 0.3332], ["H", 0.8333, 0.0, 0.3332], ["H", 0.6667, 0.1667, 0.3332], ["H", 0.8333, 0.5, 0.3332], ["H", 0.0, 0.8333, 0.3332], ["H", 0.0, 0.3333, 0.3332], ["Si", 0.9987, 0.501, 0.9992], ["Si", 0.1685, 0.8298, 0.0011], ["Si", 0.0116, 0.0011, 0.9986], ["Si", 0.1668, 0.3429, 0.9986], ["Si", 0.3377, 0.6688, 0.9997], ["Si", 0.3361, 0.169, 0.0087], ["Si", 0.4926, 0.4978, 0.0001], ["Si", 0.6649, 0.8294, 0.0007], ["Si", 0.5035, 0.0004, 0.9995], ["Si", 0.6685, 0.3377, 0.9981], ["Si", 0.8314, 0.6681, 0.9987], ["Si", 0.8295, 0.1643, 0.997], ["C", 0.1687, 0.6653, 0.0134], ["C", 0.3353, 0.9996, 0.0132], ["C", 0.1697, 0.1724, 0.0133], ["C", 0.3323, 0.5026, 0.0141], ["C", 0.5015, 0.8358, 0.0138], ["C", 0.5023, 0.3356, 0.0141], ["C", 0.6632, 0.6632, 0.0136], ["C", 0.8377, 0.9997, 0.0115], ["C", 0.6663, 0.1679, 0.0123], ["C", 0.834, 0.5021, 0.0128], ["C", 0.0033, 0.833, 0.0134], ["C", 0.996, 0.3322, 0.0124], ["Si", 0.1662, 0.6653, 0.0535], ["Si", 0.3338, 0.9993, 0.0546], ["Si", 0.1665, 0.1681, 0.0543], ["Si", 0.333, 0.5011, 0.0536], ["Si", 0.5006, 0.8337, 0.0536], ["Si", 0.5013, 0.3346, 0.0545], ["Si", 0.6658, 0.6659, 0.0534], ["Si", 0.8344, 1.0, 0.0526], ["Si", 0.6676, 0.1671, 0.0528], ["Si", 0.8336, 0.5001, 0.0529], ["Si", 0.9995, 0.8322, 0.0534], ["Si", 0.9987, 0.3332, 0.0528], ["C", 0.1667, 0.5, 0.067], ["C", 0.3333, 0.8333, 0.067], ["C", 0.1667, 1.0, 0.067], ["C", 0.3333, 0.3333, 0.067], ["C", 0.5, 0.6667, 0.067], ["C", 0.5, 0.1667, 0.067], ["C", 0.6667, 0.5, 0.067], ["C", 0.8333, 0.8333, 0.067], ["C", 0.6667, 1.0, 0.067], ["C", 0.8333, 0.3333, 0.067], ["C", 0.0, 0.6667, 0.067], ["C", 0.0, 0.1667, 0.067], ["Si", 0.1667, 0.5, 0.1073], ["Si", 0.3333, 0.8333, 0.1073], ["Si", 0.1667, 1.0, 0.1073], ["Si", 0.3333, 0.3333, 0.1073], ["Si", 0.5, 0.6667, 0.1073], ["Si", 0.5, 0.1667, 0.1073], ["Si", 0.6667, 0.5, 0.1073], ["Si", 0.8333, 0.8333, 0.1073], ["Si", 0.6667, 1.0, 0.1073], ["Si", 0.8333, 0.3333, 0.1073], ["Si", 0.0, 0.6667, 0.1073], ["Si", 0.0, 0.1667, 0.1073], ["C", 0.1667, 0.6667, 0.1208], ["C", 0.3333, 0.0, 0.1208], ["C", 0.1667, 0.1667, 0.1208], ["C", 0.3333, 0.5, 0.1208], ["C", 0.5, 0.8333, 0.1208], ["C", 0.5, 0.3333, 0.1208], ["C", 0.6667, 0.6667, 0.1208], ["C", 0.8333, 0.0, 0.1208], ["C", 0.6667, 0.1667, 0.1208], ["C", 0.8333, 0.5, 0.1208], ["C", 0.0, 0.8333, 0.1208], ["C", 0.0, 0.3333, 0.1208], ["Si", 0.1667, 0.6667, 0.161], ["Si", 0.3333, 0.0, 0.161], ["Si", 0.1667, 0.1667, 0.161], ["Si", 0.3333, 0.5, 0.161], ["Si", 0.5, 0.8333, 0.161], ["Si", 0.5, 0.3333, 0.161], ["Si", 0.6667, 0.6667, 0.161], ["Si", 0.8333, 0.0, 0.161], ["Si", 0.6667, 0.1667, 0.161], ["Si", 0.8333, 0.5, 0.161], ["Si", 0.0, 0.8333, 0.161], ["Si", 0.0, 0.3333, 0.161], ["C", 1.0, 0.5, 0.1743], ["C", 0.1667, 0.8333, 0.1743], ["C", 0.0, 0.0, 0.1743], ["C", 0.1667, 0.3333, 0.1743], ["C", 0.3333, 0.6667, 0.1743], ["C", 0.3333, 0.1667, 0.1743], ["C", 0.5, 0.5, 0.1743], ["C", 0.6667, 0.8333, 0.1743], ["C", 0.5, 1.0, 0.1743], ["C", 0.6667, 0.3333, 0.1743], ["C", 0.8333, 0.6667, 0.1743], ["C", 0.8333, 0.1667, 0.1743], ["Si", 1.0, 0.5, 0.2147], ["Si", 0.1667, 0.8333, 0.2147], ["Si", 0.0, 0.0, 0.2147], ["Si", 0.1667, 0.3333, 0.2147], ["Si", 0.3333, 0.6667, 0.2147], ["Si", 0.3333, 0.1667, 0.2147], ["Si", 0.5, 0.5, 0.2147], ["Si", 0.6667, 0.8333, 0.2147], ["Si", 0.5, 1.0, 0.2147], ["Si", 0.6667, 0.3333, 0.2147], ["Si", 0.8333, 0.6667, 0.2147], ["Si", 0.8333, 0.1667, 0.2147], ["C", 0.1667, 0.6667, 0.2281], ["C", 0.3333, 0.0, 0.2281], ["C", 0.1667, 0.1667, 0.2281], ["C", 0.3333, 0.5, 0.2281], ["C", 0.5, 0.8333, 0.2281], ["C", 0.5, 0.3333, 0.2281], ["C", 0.6667, 0.6667, 0.2281], ["C", 0.8333, 0.0, 0.2281], ["C", 0.6667, 0.1667, 0.2281], ["C", 0.8333, 0.5, 0.2281], ["C", 0.0, 0.8333, 0.2281], ["C", 0.0, 0.3333, 0.2281], ["H", 0.1667, 0.6667, 0.2509], ["H", 0.3333, 0.0, 0.2509], ["H", 0.1667, 0.1667, 0.2509], ["H", 0.3333, 0.5, 0.2509], ["H", 0.5, 0.8333, 0.2509], ["H", 0.5, 0.3333, 0.2509], ["H", 0.6667, 0.6667, 0.2509], ["H", 0.8333, 0.0, 0.2509], ["H", 0.6667, 0.1667, 0.2509], ["H", 0.8333, 0.5, 0.2509], ["H", 0.0, 0.8333, 0.2509], ["H", 0.0, 0.3333, 0.2509], ["Mg", 0.3976, 0.1414, 0.8274], ["Y", 0.7504, 0.4638, 0.7041], ["O", 0.6534, 0.8234, 0.9662], ["Y", 0.7757, 0.8214, 0.7016], ["N", 0.0067, 0.2571, 0.7286], ["N", 0.3094, 0.2431, 0.8558], ["N", 0.9588, 0.5758, 0.8487], ["N", 0.4394, 0.8383, 0.7803], ["Y", 0.0048, 0.3324, 0.6457], ["Y", 0.8925, 0.5578, 0.8938], ["O", 0.8903, 0.0399, 0.6775], ["O", 0.837, 0.3232, 0.6804], ["O", 0.5581, 0.7024, 0.6732], ["O", 0.5675, 0.4204, 0.6742], ["O", 0.6237, 0.3061, 0.7394], ["Y", 0.4265, 0.8161, 0.655], ["Mg", 0.3176, 0.9421, 0.7769], ["N", 0.8245, 0.1589, 0.6221], ["O", 0.738, 0.6318, 0.8962], ["N", 0.762, 0.5106, 0.7848], ["Mg", 0.4794, 0.2618, 0.8843], ["O", 0.3962, 0.5041, 0.7885], ["O", 0.7063, 0.9545, 0.7285], ["Y", 0.1853, 0.6592, 0.9352], ["Y", 0.6498, 0.5287, 0.9399], ["O", 0.8788, 0.6912, 0.6827], ["O", 0.8232, 0.6644, 0.6193], ["O", 0.3758, 0.8322, 0.9115], ["O", 0.0465, 0.1699, 0.9118], ["N", 0.3597, 0.1251, 0.9156], ["Y", 0.0373, 0.9923, 0.8138], ["O", 0.8201, 0.2458, 0.7859], ["Y", 0.1873, 0.9696, 0.8813], ["O", 0.3393, 0.1747, 0.619], ["Y", 0.4672, 0.8514, 0.7318], ["Mg", 0.5149, 0.8253, 0.94], ["O", 0.0765, 0.7794, 0.9116], ["N", 0.1689, 0.351, 0.9629], ["O", 0.6649, 0.6088, 0.7292], ["N", 0.3232, 0.597, 0.7308], ["O", 0.2229, 0.4114, 0.6747], ["Mg", 0.3103, 0.6266, 0.7743], ["O", 0.2819, 0.618, 0.8483], ["O", 0.1842, 0.8295, 0.9658], ["N", 0.8106, 0.1519, 0.9601], ["O", 0.573, 0.0059, 0.6812], ["Y", 0.6566, 0.1709, 0.6468], ["N", 0.6563, 0.3478, 0.9624], ["Mg", 0.658, 0.6574, 0.6403], ["Y", 0.4327, 0.4966, 0.7012], ["Y", 0.8635, 0.0816, 0.764], ["O", 0.6161, 0.2637, 0.8296], ["O", 0.1669, 0.3279, 0.6176], ["O", 0.4942, 0.5009, 0.6188], ["Y", 0.2261, 0.2071, 0.9416], ["Y", 0.888, 0.7421, 0.7654], ["O", 0.1668, 0.8439, 0.6193], ["O", 0.0632, 0.4942, 0.9038], ["Mg", 0.0801, 0.1828, 0.8704], ["Y", 0.6003, 0.8062, 0.8099], ["Y", 0.372, 0.4698, 0.8361], ["Y", 0.8421, 0.9756, 0.9421], ["O", 0.3501, 0.6825, 0.9649], ["Y", 0.1135, 0.4989, 0.7088], ["Y", 0.1122, 0.1477, 0.702], ["O", 0.1702, 0.0032, 0.678], ["N", 0.602, 0.6301, 0.839], ["N", 0.2947, 0.9277, 0.8455], ["N", 0.0489, 0.0113, 0.9627], ["O", 0.6706, 0.8278, 0.6201], ["O", 0.0072, 0.5082, 0.9641], ["O", 0.0065, 0.9983, 0.6187], ["O", 0.9782, 0.9133, 0.7283], ["Mg", 0.4101, 0.838, 0.868], ["O", 0.4921, 0.9872, 0.6207], ["Mg", 0.0156, 0.8193, 0.9482], ["Y", 0.7349, 0.5123, 0.8314], ["O", 0.4707, 0.4762, 0.9659], ["Mg", 0.8429, 0.9932, 0.6368], ["Mg", 0.0852, 0.4848, 0.8638], ["O", 0.4216, 0.1564, 0.7833], ["Y", 0.117, 0.8292, 0.7075], ["N", 0.8287, 0.6825, 0.9629], ["Mg", 0.9994, 0.3149, 0.8094], ["Mg", 0.7953, 0.1308, 0.7016], ["Y", 0.0023, 0.6707, 0.6449], ["Mg", 0.4137, 0.1619, 0.737], ["O", 0.321, 0.9486, 0.7337], ["N", 0.0001, 0.498, 0.6218], ["O", 0.9816, 0.968, 0.8608], ["Y", 0.2016, 0.339, 0.7603], ["O", 0.6215, 0.9362, 0.8496], ["Y", 0.9971, 0.3246, 0.9372], ["N", 0.8215, 0.8759, 0.791], ["Y", 0.7372, 0.8082, 0.8731], ["Y", 0.6328, 0.1853, 0.9352], ["Y", 0.7313, 0.1857, 0.8562], ["Mg", 0.1774, 0.0172, 0.6374], ["Mg", 0.6398, 0.2504, 0.7858], ["O", 0.9793, 0.2806, 0.8513], ["O", 0.108, 0.511, 0.7892], ["Mg", 0.3211, 0.4883, 0.6363], ["O", 0.6516, 0.3294, 0.6187], ["N", 0.0669, 0.1842, 0.7928], ["Y", 0.1543, 0.7134, 0.8221], ["N", 0.3284, 0.2909, 0.729], ["O", 0.1008, 0.8408, 0.7892], ["O", 0.3399, 0.6619, 0.6195], ["O", 0.675, 0.8866, 0.9094], ["O", 0.192, 0.7079, 0.6785], ["Mg", 0.9188, 0.4572, 0.7681], ["Y", 0.5519, 0.4515, 0.7635], ["Mg", 0.3324, 0.9591, 0.9385], ["O", 0.4922, 0.9923, 0.9639], ["O", 0.9726, 0.5803, 0.7312], ["N", 0.6994, 0.3053, 0.8919], ["Mg", 0.4974, 0.3401, 0.6371]]}, "definitions": "The barrier for holes is the channel's valence edge less the insulator's, and that for electrons is the insulator's conduction edge less the channel's. By our own rule, the glass's valence edge passes over one filled level for every 20 anions, which in oxides usually puts it 0.2 to 0.7 eV under the highest, and with nitrogen can put it further. Its conduction edge passes over up to as many empty levels that are spread over fewer than ten atoms.", "run_times": ["r²SCAN and HSE06 on the channel's crystal (8 atoms): 8 s on 16 vCPUs (Intel Xeon).", "melt, quench and vibrations of the glass with PET-MAD, 6 runs (113 atoms): 2,577 to 2,895 s each on 4 vCPUs (AMD EPYC).", "r²SCAN relaxation of the glass in the DFT code, 6 runs (113 atoms): 179 to 1,314 s each on 16 vCPUs (AMD EPYC, Intel Xeon).", "levels of the glass in the DFT code, once with HSE06 and twice with dielectric-dependent PBE0, 6 runs (113 atoms): 265 to 490 s each on 16 vCPUs (AMD EPYC).", "melt and quench of the insulator on the channel with PET-MAD, 10 runs (285 atoms): 1,412 to 2,298 s each on 16 vCPUs (AMD EPYC).", "r²SCAN relaxation of the stack in the DFT code, 10 runs (381 atoms): 290 to 778 s each on 16 vCPUs (AMD EPYC, Intel Xeon)."]}